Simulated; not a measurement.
{"formula": "RbNbB2O6", "space_group": "Pmn2_1", "property": "effective masses", "method": {"name": "r²SCAN without spin–orbit coupling or phonons, as the bare bands' conductivity masses, averaged over each edge's carriers at 300 K", "program": "The DFT code and BoltzTraP2 26.3.1", "known_error": "In our tests against HSE06 with spin–orbit coupling, r²SCAN's mean masses were 8% off for the electrons of 12 semiconductors and 13% off for the holes of nine, which were mostly too light."}, "notes": ["A carrier's mass is the harmonic mean over directions.", "The distance to the next band is the least at one k-point, among the states within 0.1 eV of the edge.", "Coordinates of k are in the reciprocal axes of the conventional cell.", "The remaining notes are on the crystal's structure and ground state.", "In a wide-gap oxide of Ti, V, Nb, Ta, Mo or W, the gap in r²SCAN is typically 0 to 15% below the measured edge of absorption, by our tests."], "values": {"electron_mass_mₑ": 1.2, "electron_masses_by_direction_mₑ": {"along b": 0.79, "along c": 1.4, "along a": 2.2}, "electron_density_of_states_mass_mₑ": 1.3, "effective_density_of_conduction_states_at_300_K_per_cm3": 3.7e+19, "conduction_bottom_at": "Γ", "distance_to_the_next_conduction_band_eV": 0.23, "hole_mass_mₑ": 2.3, "hole_masses_by_direction_mₑ": {"along c": 2.0, "along b": 2.1, "along a": 3.2}, "hole_density_of_states_mass_mₑ": 5.5, "effective_density_of_valence_states_at_300_K_per_cm3": 3.3e+20, "valence_top_at": "zone-boundary point k = (0, 0.5, 0)", "distance_to_the_next_valence_band_eV": 0.0}, "structure": {"cell": {"a": 7.482, "b": 3.971, "c": 9.471}, "sites": [["Rb", "2a", 0, 0.0467, 0], ["Nb", "2a", 0, 0.3229, 0.3962], ["B", "4b", 0.1652, 0.5172, 0.6837], ["O", "2a", 0, 0.5483, 0.7515], ["O", "2a", 0, 0.8714, 0.3972], ["O", "4b", 0.1811, 0.3862, 0.5525], ["O", "4b", 0.1906, 0.368, 0.2555]], "relaxed_in": "r²SCAN", "starting_structure": "a calculated one from the Materials Cloud three-dimensional crystals database, as copied in the data set Massive Atomic Diversity"}, "ground_state": {"method": "r²SCAN", "program": "dft", "energy_above_hull_meV_per_atom": 0, "magnetic_order": "none"}, "run_times": {"this_property": ["r²SCAN single point with band energies, 6 runs (20 atoms, 36 k-points): from 9 s (bands at 46 k-points) to 25 s (bands at 320 k-points) on 16 vCPUs (AMD EPYC), summing to 1.9 min.", "r²SCAN single point with band energies (20 atoms, 36 k-points, bands at 1 k-point): 13 s on 4 vCPUs (AMD EPYC).", "BoltzTraP2, band interpolation and Boltzmann transport (20 atoms, 10 bands, 615 irreducible k-points): 20 s on 4 vCPUs (AMD EPYC).", "Together these used 32 vCPU-minutes."]}}